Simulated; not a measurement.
{"formula": "Sr2Au4Zn3Sn", "space_group": "P-4m2", "property": "Bader charges", "method": {"name": "r²SCAN, with Bader's analysis of the density", "program": "our DFT code", "known_error": "In our tests on over 100 crystals, our DFT code's and VASP's mean charges of an element differed by 0.01 e in the median, and by about 0.3 e at most, in perchlorates, where our DFT code's match a calculation with all the electrons."}, "notes": ["Sites are numbered by element in the order of the structure's list, and are given only where an element's atoms differ by 0.05 e or more.", "A Bader charge is not an oxidation state: in a salt it's usually smaller, and in an alloy it also counts how the atoms share the space.", "Our own script averages the atoms' charges, and gives any maximum of the density on a bond between two like atoms of a non-metal or metalloid to those atoms.", "Electrons between the atoms, as in an electride, count as an atom's unless the density has a maximum there.", "The values leave out spin–orbit coupling."], "values": {"mean_charges_e": {"Sr": 1.46, "Au": -1.02, "Zn": 0.29, "Sn": 0.27}, "charges_of_unlike_sites_e": {"Au1": -0.81, "Au2": -0.83, "Au3": -1.22}, "mean_basin_volumes_Å3": {"Sr": 19.3, "Au": 27.8, "Zn": 15.9, "Sn": 23.6}}, "structure": {"cell": {"a": 4.56, "c": 10.631}, "sites": [["Sr", "2g", 0, 0.5, 0.2402], ["Au", "1a", 0, 0, 0], ["Au", "1b", 0.5, 0.5, 0], ["Au", "2g", 0, 0.5, 0.6423], ["Zn", "1c", 0.5, 0.5, 0.5], ["Zn", "2g", 0, 0.5, 0.8809], ["Sn", "1d", 0, 0, 0.5]], "relaxed_in": "r²SCAN", "starting_structure": "a calculated one from the Alexandria database"}, "ground_state": {"method": "r²SCAN", "program": "our DFT code", "energy_above_hull_meV_per_atom": 27, "magnetic_order": "none"}, "run_times": {"this_property": ["Our DFT code, r²SCAN single point with Bader charges (10 atoms, 384 k-points): 37 s on 4 vCPUs (AMD EPYC)."]}}